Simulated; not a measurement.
{"formula": "Mg3VO4", "space_group": "P2/c", "property": "magnetic ground state among collinear orders", "method": {"name": "r²SCAN+U (U = 1 eV on V)", "program": "dft", "known_error": "On oxides and halides with a U in our tests, it told rightly whether a magnet has a net moment or is an antiferromagnet in 158 of 184, missed measured ordered moments by 0.3 μB on average, and gave an order to 10 of 11 that really have none. Its competing phases and elements may have used one too. Put on one zero, their energies agreed within 0.13 meV per atom in nine of ten, but about one magnetic run in fifty ended in another state."}, "notes": ["The moments are spins alone, and a site's is that within a sphere whose radius is about 0.4 of its atom's shortest bond.", "In our tests on oxides, the gap in r²SCAN with a U missed measured ones by 0.5 eV on average, and was about as often too wide as too narrow."], "caution": "Some of these results are doubtful; see the notes after them.", "structure": {"cell": {"a": 5.203, "b": 5.996, "c": 5.162, "beta": 109.34}, "sites": [["Mg", "2e", 0, 0.1236, 0.25], ["Mg", "2e", 0, 0.626, 0.25], ["Mg", "2f", 0.5, 0.8769, 0.25], ["V", "2f", 0.5, 0.3792, 0.25], ["O", "4g", 0.2398, 0.3691, 0.5001], ["O", "4g", 0.2485, 0.1219, 0.9962]], "relaxed_in": "r²SCAN+U (U = 1 eV on V)", "starting_structure": "a calculated one from the Open Quantum Materials Database"}, "values": {"magnetic_order": "antiferromagnetic", "kind_of_order_is_decided_in_this_method": true, "net_moment_μB_per_formula_unit": 0.0, "site_moments_μB": {"V": [2.2, -2.2]}, "list_of_orders": [{"order": "spins opposed in all of the V–V pairs at 3.02 Å, all at 5.16 Å, 1/3 at 5.20 Å and half at 6.00 Å", "energy_meV_per_magnetic_atom": -126}, {"order": "the ground state's order (spins opposed in all of the V–V pairs at 3.02 Å, none at 5.16 Å, 1/3 at 5.20 Å and all at 6.00 Å)", "energy_meV_per_magnetic_atom": -125}, {"order": "spins opposed in all of the V–V pairs at 3.02 Å, all at 5.16 Å, 1/3 at 5.20 Å and none at 6.00 Å", "energy_meV_per_magnetic_atom": -125}, {"order": "spins opposed in all of the V–V pairs at 3.02 Å, none at 5.16 Å, 1/3 at 5.20 Å and half at 6.00 Å", "energy_meV_per_magnetic_atom": -125}, {"order": "parallel spins", "energy_meV_per_magnetic_atom": 0}]}, "ground_state": {"method": "r²SCAN+U", "program": "dft", "energy_above_hull_meV_per_atom": 4}, "notes_on_the_results": {"notes": ["By their coarse meshes of k-points, the list's energies can be several meV off.", "The lowest calculated mixture of competing phases rests on the fitted energy of V, with which that metal's compounds are usually off by 0.1 eV for each of its atoms, and seldom by over 0.3. Alloys and other metal-rich compounds of V are left out in r²SCAN+U, and one of them might lower the mixture.", "Spins are opposed in all of the V–V pairs at 2.96 Å. The spins form alternating (1 1 −2) layers, 2.3 Å apart.", "This is the lowest state found from 13 collinear starts. The list's distances and energies, per V, are from rougher runs with fewer k-points, on the structure relaxed from parallel spins. With the two compared states relaxed and with the full k-points, this state lies 144 meV per V below parallel spins. The order that is lowest in the list has no final run to set against this one, so the pattern of the opposed spins is in doubt. The list leaves out further states, from −65 up."]}}